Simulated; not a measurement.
{"formula": "FeSeS", "space_group": "Pmn2_1", "property": "lattice thermal conductivity", "of": {"temperature_K": 300}, "method": {"name": "the phonons' Boltzmann equation with three-phonon, four-phonon and isotope scattering, and wave-like tunnelling between branches, on forces from r²SCAN", "program": "The DFT code, phono3py 4.13 and FourPhonon 1.3, with our own scripts for the force constants", "known_error": "In our test of r²SCAN near 300 K on 44 crystals that are bonded in three dimensions, it lay typically 13% above single crystals' measured values and 50% above polycrystals', and one in ten was off by a factor of 2."}, "notes": ["Se and S are ordered here on sites with like surroundings, over which a real sample may mix them at random. The conductivity is the ordered model's. Scattering by disorder is left out, so the disordered alloy's may be several times lower, above all where it mixes unlike masses.", "The conductivity is a mean over directions, for the perfect lattice as it is at 0 K, whether or not that survives to this temperature.", "The force constants were fitted to the forces in 244 randomly displaced supercells, with Born charges found by perturbation theory with r²SCAN.", "The strongest bonds set the cubic forces' share, which says little of a loosely held atom.", "The carriers' medians are weighted by the heat that each mode carries, and that of the free path needn't be the product of the other two. These medians follow whichever modes still carry the heat, so more scattering can raise them.", "Branches are counted from the lowest at each wavevector.", "The phonons' mesh has 2,431 wavevectors, and a listed mode's share of the heat is that of all its equivalent wavevectors together. The modes nearest Γ also stand for the longer waves that the mesh misses, so their shares, and those of the lowest frequencies, depend on the mesh.", "The grains' walls are taken to scatter every phonon. The values by axis within one grain include tunnelling.", "Wavevectors q are in the reciprocal axes of the conventional cell."], "structure": {"cell": {"a": 3.482, "b": 5.588, "c": 4.611}, "sites": [["Fe", "2a", 0, 0.2378, 0], ["Se", "2a", 0, 0.6264, 0.201], ["S", "2a", 0, 0.8806, 0.785]], "relaxed_in": "r²SCAN", "starting_structure": "a calculated one from the Open Quantum Materials Database"}, "values": {"conductivity_W_per_m_K": 26, "conductivity_by_axis_W_per_m_K": {"a": 32, "b": 23, "c": 24}, "isotopically_pure_conductivity_W_per_m_K": 29, "conductivity_in_100_nm_grains_W_per_m_K": 15, "conductivity_by_axis_within_one_100_nm_grain_W_per_m_K": {"a": 20, "b": 13, "c": 14}, "frequency_below_which_heat_is_carried_in_100_nm_grains_cm-1": {"50%": 137, "90%": 259}, "percent_of_heat_by_the_lowest_three_branches_in_100_nm_grains": 71, "lattice_thermal_diffusivity_mm2_per_s": 11, "isochoric_heat_capacity_MJ_per_m3_K": 2.4, "heat_carriers": {"median_free_path_nm": 57, "median_speed_km_per_s": 3.7, "median_lifetime_ps": 15, "percent_of_heat_capacity_that_carries_half_the_heat": 2.9}, "frequency_below_which_heat_is_carried_cm-1": {"50%": 116, "90%": 227}, "percent_of_heat_by_frequency_cm-1": {"0 to 50": 13, "50 to 100": 28, "100 to 150": 32, "150 to 200": 15, "200 to 250": 5, "250 to 300": 6, "over 300": 2}, "percent_of_heat_by_branch": {"1": 30, "2": 24, "3": 27, "4": 5, "5": 3, "6": 2, "7 to 18": 10}, "modes_that_carry_the_most_heat": [{"branch": 3, "at": "q = (0, 0, 1/13)", "equivalent_wavevectors": 2, "frequency_cm-1": 37, "speed_km_per_s": 6.7, "lifetime_ps": 120, "percent_of_heat": 1.5}, {"branch": 3, "at": "q = (1/17, 1/11, 0)", "equivalent_wavevectors": 4, "frequency_cm-1": 51, "speed_km_per_s": 6.6, "lifetime_ps": 62, "percent_of_heat": 1.3}, {"branch": 3, "at": "q = (0, 1/11, 0)", "equivalent_wavevectors": 2, "frequency_cm-1": 41, "speed_km_per_s": 7.5, "lifetime_ps": 82, "percent_of_heat": 1.2}, {"branch": 3, "at": "q = (1/17, 0, 0)", "equivalent_wavevectors": 2, "frequency_cm-1": 37, "speed_km_per_s": 6.5, "lifetime_ps": 100, "percent_of_heat": 1.2}, {"branch": 3, "at": "q = (1/17, 1/11, 1/13)", "equivalent_wavevectors": 8, "frequency_cm-1": 65, "speed_km_per_s": 6.6, "lifetime_ps": 30, "percent_of_heat": 1.1}, {"branch": 1, "at": "q = (1/17, 1/11, 1/13)", "equivalent_wavevectors": 8, "frequency_cm-1": 38, "speed_km_per_s": 3.9, "lifetime_ps": 73, "percent_of_heat": 1.0}, {"branch": 1, "at": "q = (0, 1/11, 0)", "equivalent_wavevectors": 2, "frequency_cm-1": 21, "speed_km_per_s": 3.8, "lifetime_ps": 240, "percent_of_heat": 0.9}, {"branch": 3, "at": "q = (0, 1/11, 1/13)", "equivalent_wavevectors": 4, "frequency_cm-1": 54, "speed_km_per_s": 6.9, "lifetime_ps": 41, "percent_of_heat": 0.9}], "heat_capacity_weighted_anharmonic_linewidth_percent_of_frequency": 0.25, "cubic_forces_at_classical_thermal_displacements_percent_of_harmonic": 10, "four_phonon_percent_of_heat_carrying_phonons_scattering": 3, "tunnelling_percent_of_conductivity": 0}, "ground_state": {"method": "r²SCAN", "program": "dft", "energy_above_hull_meV_per_atom": 32, "magnetic_order": "none"}, "notes_on_the_results": {"notes": ["The conductivity would be 5% higher without four-phonon scattering, and 3% lower in the relaxation-time approximation.", "Our own correction for the longest sound waves, which phono3py's mesh samples poorly, gives 6% of the conductivity.", "By the fitted force constants, the lowest optical mode at Γ is 165 cm⁻¹, moving the atoms mostly along a, with 63% of its kinetic energy on Se and 35% on Fe; and the lowest mode of the waves that double the cell, at q = (0, 1/2, 0), is 103 cm⁻¹, moving the atoms mostly along a, with 65% of its kinetic energy on Se and 31% on Fe. A mode can be low because its atoms are heavy, so these shares needn't show which atom is held most loosely.", "A separate calculation of its harmonic spectrum, by frozen waves, found no imaginary mode at its own wavevectors.", "The remaining notes are on the crystal's structure and ground state.", "Another structure of this formula, one from Alexandria in space group P2_1/c, lies 5 meV per atom below the crystal.", "At its size, the gap in r²SCAN is typically 20 to 40% too narrow, by our tests, and can be under half the real one."]}, "run_times": {"this_property": ["Drawing of randomly displaced supercells: 1 s on 4 vCPUs (AMD EPYC).", "r²SCAN single point, 244 runs: from 10 s (18 atoms, 18 k-points) to 32 s (30 atoms, 18 k-points) on 4 vCPUs (AMD EPYC), summing to 75 min.", "r²SCAN single point, 4 runs (30 atoms): from 8 s (24 k-points) to 16 s (40 k-points) on 16 vCPUs (AMD EPYC), summing to 51 s.", "r²SCAN DFPT permittivity and Born charges with their ground state (6 atoms, 240 k-points, further k-points of its own for the field's response): 18 s on 16 vCPUs (AMD EPYC).", "phono3py and FourPhonon, phonon Boltzmann transport with three-phonon scattering and randomly sampled four-phonon processes, after a fit of force constants to given forces (6 atoms, 2,431 three-phonon q-points): 8.4 min on 16 vCPUs (AMD EPYC).", "Together these used 7.6 vCPU-hours."]}}